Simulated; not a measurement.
{"material": "amorphous La₀.₆Zr₀.₄O₁.₇ on SiGe₃", "family": "amorphous insulators on silicon, germanium and other cubic channels", "design": {"channel": "SiGe3", "host": "La", "guest": "Zr", "share": 0.4, "nitrogen": 0}, "what": "one periodic stack of amorphous La₀.₆Zr₀.₄O₁.₇ and SiGe₃(001), with two interfaces", "formula": "La24Zr16Ge64O84Si24", "method": "A stack is periodic, with two abrupt interfaces on SiGe₃(001), and has no native oxide, interlayer, hydrogen or fixed charge. The insulator has just enough extra anions to take the electrons of the faces' cut bonds. The channel is an unstrained, ordered cell of eight atoms, and not a random alloy. The insulator was melted and quenched between the faces by the learned potential PET-MAD, with every mass set to 25 u, under restraints that keep the channel whole, its back bonds free of anions, the anions apart and the film unpolarised. Then r²SCAN relaxed it for up to about eight steps at one k-point, with the channel's inner planes held, and lined up the two sides by the potentials at their atoms. The insulator's edges are medians over 6 cells of the glass alone, which PET-MAD quenched and r²SCAN relaxed. They are from PBE0 with 1/ε∞ of exact exchange, in one snapshot of PET-MAD's zero-point and 300 K vibrations. The channel's edges are HSE06's at r²SCAN's lattice, with the valence edge raised as spin–orbit coupling raises r²SCAN's. The code is our DFT code, but for the channel's lattice and spin–orbit shift and the glass's ε∞, which are VASP's.", "check_against_measurements": {"summary": "This method failed its check, against internal photoemission from one group on 12 channels and photoemission from seven groups on silicon. Between channels, a change in the insulator's conduction edge over the channel's valence edge was 0.68 eV off (root mean square), where 0.5 was allowed and predicting no change gives 0.70. A change of insulator was 0.69 eV off for electrons, against 0.64, and 0.87 for holes, against 0.92. Without silica, both were about twice as far off as predicting no change. Against internal photoemission, the conduction edges of insulators other than silica lay 0.5 eV too low on silicon, on average, and 0.5 eV too high on germanium. Barriers for holes were 0.7 eV too high on average, and Al₂O₃'s and HfO₂'s on silicon 0.9 to 2.3 eV too high. Nine of the alloy channels weren't compared, SiGe among them. The channel's gap, which the barrier for electrons subtracts, is unchecked, as are the density, the permittivity and the bonds.", "properties": {}}, "caveats": ["The potential feels no long-range field, and it sets where the ions near the interface end up, and so the interface's dipole. Melting eight pairs again in r²SCAN moved their mean barriers by up to 0.7 eV, and the standard errors leave that out.", "A stack has a gap if r²SCAN gives it over 0.3 eV at its one k-point. The others are averaged in, and the mean is unsound if they are the majority.", "By our own rule, a cell is partly crystallised if its cations' strongest Bragg peak is over half a perfect crystal's. Glassy ones have 0.15 to 0.4 of it, and some lie between.", "The hybrid's gaps of these glasses can miss those of real films by about 2 eV either way. Silica's is 9.9 eV against a measured 8.9 (Afanas'ev and Stesmans, 2000)."], "this_stack": {"electron_barrier_ev": 2.416, "hole_barrier_ev": 2.315, "r2scan_gap_at_one_k_point_ev": 1.209}, "mean_of_all_stacks": {"electron_barrier_ev": 2.551, "hole_barrier_ev": 2.181, "percent_with_a_gap": 100.0}, "partly_crystallised": false, "strongest_bragg_peak_of_the_cations": 0.329, "mean_atom_of_the_channel_faces": {"bonds_to_insulator_anions": 2.062, "bonds_to_insulator_cations": 0.0, "bonds_along_the_face": 0.0, "share_with_under_four_bonds": 0.0}, "largest_force_left_ev_angstrom": 0.128, "quench_ps": 14.1, "structure_from_learned_potential": {"lattice_angstrom": [[11.229, 0.0, 0.0], [0.0, 11.229, 0.0], [0.0, 0.0, 31.187]], "sites_fractional": [["Ge", 0.0323, 0.9953, 0.4494], ["Ge", 0.2269, 0.2405, 0.4415], ["Ge", 0.9988, 0.4756, 0.4489], ["Ge", 0.2783, 0.7673, 0.4523], ["Ge", 0.4854, 0.9837, 0.4491], ["Ge", 0.7739, 0.2791, 0.4527], ["Ge", 0.5381, 0.5121, 0.4522], ["Ge", 0.7364, 0.7368, 0.4497], ["Ge", 0.377, 0.1236, 0.4036], ["Ge", 0.3834, 0.6176, 0.4084], ["Ge", 0.8719, 0.1145, 0.4112], ["Ge", 0.8791, 0.6222, 0.407], ["Si", 0.1212, 0.3754, 0.3976], ["Si", 0.1421, 0.8691, 0.4024], ["Si", 0.6412, 0.3816, 0.4034], ["Si", 0.6246, 0.8734, 0.4047], ["Si", 0.2528, 0.0008, 0.3591], ["Si", 0.2527, 0.5024, 0.3608], ["Si", 0.748, 0.9981, 0.3624], ["Si", 0.7561, 0.5044, 0.3595], ["Ge", 0.9925, 0.2422, 0.3604], ["Ge", 0.0038, 0.75, 0.3616], ["Ge", 0.5064, 0.2551, 0.3618], ["Ge", 0.4996, 0.7491, 0.361], ["Ge", 0.1264, 0.1236, 0.3151], ["Ge", 0.3736, 0.3764, 0.3151], ["Ge", 0.1264, 0.6236, 0.3151], ["Ge", 0.3736, 0.8764, 0.3151], ["Ge", 0.6264, 0.1236, 0.3151], ["Ge", 0.8736, 0.3764, 0.3151], ["Ge", 0.6264, 0.6236, 0.3151], ["Ge", 0.8736, 0.8764, 0.3151], ["Ge", 0.0014, 0.9986, 0.269], ["Ge", 0.2486, 0.2514, 0.269], ["Ge", 0.0014, 0.4986, 0.269], ["Ge", 0.2486, 0.7514, 0.269], ["Ge", 0.5014, 0.9986, 0.269], ["Ge", 0.7486, 0.2514, 0.269], ["Ge", 0.5014, 0.4986, 0.269], ["Ge", 0.7486, 0.7514, 0.269], ["Ge", 0.3736, 0.1236, 0.224], ["Ge", 0.3736, 0.6236, 0.224], ["Ge", 0.8736, 0.1236, 0.224], ["Ge", 0.8736, 0.6236, 0.224], ["Si", 0.1264, 0.3764, 0.224], ["Si", 0.1264, 0.8764, 0.224], ["Si", 0.6264, 0.3764, 0.224], ["Si", 0.6264, 0.8764, 0.224], ["Si", 0.2486, 0.9986, 0.18], ["Si", 0.2486, 0.4986, 0.18], ["Si", 0.7486, 0.9986, 0.18], ["Si", 0.7486, 0.4986, 0.18], ["Ge", 0.0014, 0.2514, 0.18], ["Ge", 0.0014, 0.7514, 0.18], ["Ge", 0.5014, 0.2514, 0.18], ["Ge", 0.5014, 0.7514, 0.18], ["Ge", 0.1264, 0.1236, 0.135], ["Ge", 0.3736, 0.3764, 0.135], ["Ge", 0.1264, 0.6236, 0.135], ["Ge", 0.3736, 0.8764, 0.135], ["Ge", 0.6264, 0.1236, 0.135], ["Ge", 0.8736, 0.3764, 0.135], ["Ge", 0.6264, 0.6236, 0.135], ["Ge", 0.8736, 0.8764, 0.135], ["Ge", 0.0032, 0.9993, 0.0861], ["Ge", 0.2555, 0.2473, 0.0876], ["Ge", 0.0009, 0.5014, 0.0881], ["Ge", 0.2463, 0.7546, 0.0913], ["Ge", 0.5101, 0.994, 0.0874], ["Ge", 0.7465, 0.2571, 0.0891], ["Ge", 0.5061, 0.4964, 0.0872], ["Ge", 0.7562, 0.7481, 0.0853], ["Ge", 0.3841, 0.1191, 0.0423], ["Ge", 0.3764, 0.6345, 0.0487], ["Ge", 0.8731, 0.1355, 0.044], ["Ge", 0.8707, 0.6097, 0.038], ["Si", 0.1396, 0.3859, 0.0454], ["Si", 0.1363, 0.8745, 0.0422], ["Si", 0.6433, 0.3866, 0.0392], ["Si", 0.643, 0.8819, 0.0388], ["Si", 0.2813, 0.9732, 0.999], ["Si", 0.2407, 0.5341, 0.0041], ["Si", 0.744, 0.0339, 0.9948], ["Si", 0.7805, 0.4656, 0.9805], ["Ge", 0.9916, 0.2839, 0.0031], ["Ge", 0.0238, 0.7316, 0.9975], ["Ge", 0.5339, 0.2322, 0.9995], ["Ge", 0.4887, 0.7665, 0.0017], ["Zr", 0.3644, 0.2523, 0.6143], ["O", 0.6003, 0.3928, 0.7688], ["O", 0.8383, 0.1718, 0.6352], ["O", 0.7482, 0.9743, 0.8487], ["Zr", 0.1163, 0.8102, 0.5471], ["O", 0.3349, 0.0043, 0.7107], ["O", 0.6948, 0.2581, 0.5], ["O", 0.0201, 0.1671, 0.7876], ["O", 0.8433, 0.6973, 0.8379], ["O", 0.0663, 0.6547, 0.7854], ["O", 0.2721, 0.6398, 0.7178], ["La", 0.2846, 0.4825, 0.5214], ["O", 0.3878, 0.5626, 0.8821], ["O", 0.722, 0.3592, 0.9488], ["Zr", 0.3783, 0.0901, 0.837], ["O", 0.4958, 0.0347, 0.8851], ["La", 0.1531, 0.8013, 0.8366], ["O", 0.2459, 0.2967, 0.4935], ["La", 0.6977, 0.372, 0.6353], ["O", 0.8674, 0.9576, 0.7644], ["O", 0.984, 0.6733, 0.5652], ["O", 0.6461, 0.873, 0.9214], ["O", 0.5063, 0.6836, 0.9543], ["La", 0.4465, 0.8156, 0.895], ["O", 0.1737, 0.42, 0.7218], ["La", 0.1264, 0.2718, 0.8405], ["O", 0.125, 0.125, 0.4597], ["O", 0.155, 0.8769, 0.7638], ["O", 0.0261, 0.6284, 0.6761], ["O", 0.4501, 0.8512, 0.6502], ["La", 0.2604, 0.2606, 0.9454], ["O", 0.7852, 0.3629, 0.7044], ["La", 0.2117, 0.5141, 0.659], ["O", 0.6398, 0.5425, 0.6743], ["Zr", 0.7021, 0.5194, 0.7357], ["La", 0.1722, 0.1211, 0.5387], ["O", 0.7869, 0.4782, 0.5813], ["O", 0.264, 0.3966, 0.5864], ["O", 0.5676, 0.6286, 0.7667], ["La", 0.2419, 0.9301, 0.6391], ["O", 0.5314, 0.3107, 0.5914], ["O", 0.7809, 0.1961, 0.7898], ["O", 0.8185, 0.0227, 0.9493], ["La", 0.6402, 0.7566, 0.6663], ["O", 0.5155, 0.1915, 0.8116], ["O", 0.2618, 0.1523, 0.8801], ["Zr", 0.8933, 0.0606, 0.8182], ["O", 0.9527, 0.1645, 0.875], ["O", 0.2484, 0.7588, 0.9017], ["O", 0.9034, 0.4156, 0.8689], ["La", 0.0269, 0.0086, 0.9241], ["O", 0.3489, 0.9205, 0.8248], ["La", 0.5374, 0.4824, 0.9282], ["O", 0.0215, 0.2203, 0.951], ["O", 0.8235, 0.7729, 0.6269], ["Zr", 0.6649, 0.0409, 0.9001], ["O", 0.4675, 0.2862, 0.9515], ["Zr", 0.4823, 0.5615, 0.8199], ["Zr", 0.0203, 0.2145, 0.6331], ["La", 0.7805, 0.1255, 0.7126], ["O", 0.6308, 0.8168, 0.5816], ["O", 0.6389, 0.6233, 0.4748], ["O", 0.7709, 0.7011, 0.7299], ["O", 0.2127, 0.0424, 0.961], ["Zr", 0.8661, 0.2949, 0.91], ["O", 0.0059, 0.1767, 0.6979], ["La", 0.4756, 0.9389, 0.5668], ["O", 0.3861, 0.8733, 0.4722], ["O", 0.8018, 0.7942, 0.4956], ["O", 0.0104, 0.9467, 0.8532], ["O", 0.7445, 0.5804, 0.9509], ["La", 0.9774, 0.3607, 0.737], ["O", 0.0806, 0.4335, 0.7999], ["La", 0.3635, 0.81, 0.7501], ["O", 0.0064, 0.225, 0.5659], ["Zr", 0.0018, 0.7484, 0.6298], ["O", 0.2253, 0.7119, 0.5022], ["O", 0.6894, 0.9748, 0.6652], ["O", 0.2547, 0.9299, 0.5619], ["O", 0.9733, 0.8019, 0.9494], ["O", 0.4257, 0.0804, 0.6306], ["O", 0.7184, 0.2165, 0.8805], ["La", 0.7951, 0.745, 0.9085], ["O", 0.278, 0.1726, 0.7887], ["La", 0.1471, 0.0659, 0.7403], ["O", 0.3576, 0.4422, 0.7912], ["O", 0.8902, 0.3758, 0.4737], ["La", 0.6883, 0.803, 0.7906], ["O", 0.6334, 0.0833, 0.5714], ["O", 0.534, 0.0477, 0.4967], ["O", 0.9188, 0.4101, 0.9744], ["La", 0.9699, 0.4274, 0.5585], ["O", 0.185, 0.395, 0.8989], ["Zr", 0.5067, 0.0121, 0.6844], ["O", 0.3824, 0.1635, 0.551], ["O", 0.59, 0.4432, 0.855], ["La", 0.7977, 0.9864, 0.6003], ["La", 0.9808, 0.7734, 0.7333], ["O", 0.569, 0.7144, 0.8469], ["O", 0.1904, 0.1464, 0.6203], ["La", 0.7639, 0.6806, 0.5555], ["Zr", 0.2228, 0.577, 0.9083], ["O", 0.0588, 0.881, 0.6746], ["O", 0.849, 0.4957, 0.7757], ["O", 0.3674, 0.3379, 0.6701], ["O", 0.0785, 0.5023, 0.4966], ["O", 0.0284, 0.3868, 0.635], ["Zr", 0.9512, 0.5546, 0.8272], ["O", 0.3839, 0.8819, 0.9804], ["O", 0.5744, 0.1671, 0.7081], ["O", 0.3217, 0.6694, 0.8048], ["O", 0.0819, 0.6119, 0.8703], ["O", 0.0568, 0.9372, 0.5016], ["Zr", 0.2174, 0.5432, 0.7699], ["Zr", 0.6538, 0.2925, 0.821], ["O", 0.315, 0.4808, 0.9636], ["O", 0.5576, 0.8843, 0.7341], ["O", 0.475, 0.4428, 0.497], ["O", 0.1442, 0.6216, 0.9774], ["Zr", 0.557, 0.2072, 0.5372], ["La", 0.4211, 0.2902, 0.7427], ["O", 0.0122, 0.9115, 0.5882], ["O", 0.6303, 0.114, 0.9761], ["O", 0.1801, 0.7361, 0.6064]]}, "structure_after_r2scan": {"lattice_angstrom": [[11.229, 0.0, 0.0], [0.0, 11.229, 0.0], [0.0, 0.0, 31.187]], "sites_fractional": [["Ge", 0.028, 0.9989, 0.4473], ["Ge", 0.223, 0.2409, 0.4411], ["Ge", 0.9929, 0.473, 0.4485], ["Ge", 0.2721, 0.7686, 0.4527], ["Ge", 0.4786, 0.9837, 0.4487], ["Ge", 0.7662, 0.2783, 0.4529], ["Ge", 0.5321, 0.5086, 0.4528], ["Ge", 0.7297, 0.7349, 0.449], ["Ge", 0.3728, 0.1241, 0.4036], ["Ge", 0.3778, 0.6167, 0.4095], ["Ge", 0.8664, 0.1145, 0.4116], ["Ge", 0.8752, 0.6215, 0.4074], ["Si", 0.1184, 0.3754, 0.3975], ["Si", 0.1385, 0.8709, 0.4022], ["Si", 0.6376, 0.3813, 0.4034], ["Si", 0.6205, 0.8739, 0.4052], ["Si", 0.2512, 0.0006, 0.3585], ["Si", 0.2507, 0.5014, 0.3604], ["Si", 0.746, 0.997, 0.362], ["Si", 0.7544, 0.5031, 0.3592], ["Ge", 0.9903, 0.2407, 0.3603], ["Ge", 0.0021, 0.7487, 0.3613], ["Ge", 0.5047, 0.2539, 0.3613], ["Ge", 0.4971, 0.7475, 0.3612], ["Ge", 0.1264, 0.1236, 0.3151], ["Ge", 0.3736, 0.3764, 0.3151], ["Ge", 0.1264, 0.6236, 0.3151], ["Ge", 0.3736, 0.8764, 0.3151], ["Ge", 0.6264, 0.1236, 0.3151], ["Ge", 0.8736, 0.3764, 0.3151], ["Ge", 0.6264, 0.6236, 0.3151], ["Ge", 0.8736, 0.8764, 0.3151], ["Ge", 0.0014, 0.9986, 0.269], ["Ge", 0.2486, 0.2514, 0.269], ["Ge", 0.0014, 0.4986, 0.269], ["Ge", 0.2486, 0.7514, 0.269], ["Ge", 0.5014, 0.9986, 0.269], ["Ge", 0.7486, 0.2514, 0.269], ["Ge", 0.5014, 0.4986, 0.269], ["Ge", 0.7486, 0.7514, 0.269], ["Ge", 0.3736, 0.1236, 0.224], ["Ge", 0.3736, 0.6236, 0.224], ["Ge", 0.8736, 0.1236, 0.224], ["Ge", 0.8736, 0.6236, 0.224], ["Si", 0.1264, 0.3764, 0.224], ["Si", 0.1264, 0.8764, 0.224], ["Si", 0.6264, 0.3764, 0.224], ["Si", 0.6264, 0.8764, 0.224], ["Si", 0.2486, 0.9986, 0.18], ["Si", 0.2486, 0.4986, 0.18], ["Si", 0.7486, 0.9986, 0.18], ["Si", 0.7486, 0.4986, 0.18], ["Ge", 0.0014, 0.2514, 0.18], ["Ge", 0.0014, 0.7514, 0.18], ["Ge", 0.5014, 0.2514, 0.18], ["Ge", 0.5014, 0.7514, 0.18], ["Ge", 0.1264, 0.1236, 0.135], ["Ge", 0.3736, 0.3764, 0.135], ["Ge", 0.1264, 0.6236, 0.135], ["Ge", 0.3736, 0.8764, 0.135], ["Ge", 0.6264, 0.1236, 0.135], ["Ge", 0.8736, 0.3764, 0.135], ["Ge", 0.6264, 0.6236, 0.135], ["Ge", 0.8736, 0.8764, 0.135], ["Ge", 0.9998, 0.9999, 0.0871], ["Ge", 0.2515, 0.2488, 0.0883], ["Ge", 0.9962, 0.5036, 0.0888], ["Ge", 0.2441, 0.7546, 0.092], ["Ge", 0.5065, 0.9952, 0.0878], ["Ge", 0.7444, 0.2562, 0.0897], ["Ge", 0.5021, 0.4978, 0.088], ["Ge", 0.7531, 0.749, 0.0859], ["Ge", 0.3736, 0.1155, 0.0434], ["Ge", 0.3678, 0.6299, 0.0484], ["Ge", 0.8647, 0.1296, 0.0437], ["Ge", 0.8605, 0.6067, 0.0386], ["Si", 0.1286, 0.3822, 0.0459], ["Si", 0.127, 0.8709, 0.0436], ["Si", 0.6327, 0.3818, 0.0407], ["Si", 0.6341, 0.8779, 0.0388], ["Si", 0.269, 0.9694, 0.0009], ["Si", 0.2274, 0.5302, 0.0045], ["Si", 0.7305, 0.031, 0.9946], ["Si", 0.7606, 0.4579, 0.9827], ["Ge", 0.979, 0.2795, 0.0034], ["Ge", 0.0108, 0.7298, 0.9998], ["Ge", 0.5203, 0.2297, 0.0012], ["Ge", 0.4777, 0.7638, 0.0017], ["Zr", 0.3441, 0.2532, 0.6147], ["O", 0.5702, 0.387, 0.7693], ["O", 0.8142, 0.1703, 0.6347], ["O", 0.7207, 0.9681, 0.8487], ["Zr", 0.0956, 0.8119, 0.5455], ["O", 0.3093, 0.9959, 0.7105], ["O", 0.6824, 0.2601, 0.4993], ["O", 0.996, 0.1585, 0.7881], ["O", 0.8169, 0.6908, 0.8404], ["O", 0.0369, 0.647, 0.7858], ["O", 0.2428, 0.6307, 0.7184], ["La", 0.2754, 0.4842, 0.5221], ["O", 0.3642, 0.5582, 0.8824], ["O", 0.7018, 0.3521, 0.9506], ["Zr", 0.3547, 0.0793, 0.8372], ["O", 0.4702, 0.0273, 0.8866], ["La", 0.1266, 0.7925, 0.8364], ["O", 0.2402, 0.2999, 0.4927], ["La", 0.6818, 0.3732, 0.6339], ["O", 0.8449, 0.9515, 0.7644], ["O", 0.9638, 0.6757, 0.5639], ["O", 0.6255, 0.8708, 0.9241], ["O", 0.4906, 0.679, 0.9546], ["La", 0.4228, 0.8076, 0.8949], ["O", 0.1404, 0.4111, 0.723], ["La", 0.1075, 0.2644, 0.8399], ["O", 0.1183, 0.1286, 0.4589], ["O", 0.1298, 0.8668, 0.7643], ["O", 0.9998, 0.6288, 0.6739], ["O", 0.4274, 0.8498, 0.648], ["La", 0.245, 0.2524, 0.9442], ["O", 0.7564, 0.3582, 0.705], ["La", 0.1787, 0.5062, 0.6597], ["O", 0.6184, 0.5405, 0.6738], ["Zr", 0.6742, 0.5131, 0.7358], ["La", 0.1538, 0.124, 0.5387], ["O", 0.7699, 0.481, 0.5793], ["O", 0.2405, 0.4007, 0.5867], ["O", 0.5377, 0.622, 0.7669], ["La", 0.2216, 0.9297, 0.6377], ["O", 0.5091, 0.3171, 0.5913], ["O", 0.7574, 0.1897, 0.7899], ["O", 0.8014, 0.0207, 0.9487], ["La", 0.6194, 0.7552, 0.6663], ["O", 0.4912, 0.1838, 0.8133], ["O", 0.2366, 0.1393, 0.8806], ["Zr", 0.8681, 0.0531, 0.8183], ["O", 0.9315, 0.1594, 0.8753], ["O", 0.2237, 0.7523, 0.9029], ["O", 0.8741, 0.413, 0.8715], ["La", 0.0122, 0.0044, 0.9235], ["O", 0.3279, 0.9092, 0.8251], ["La", 0.5186, 0.4776, 0.9274], ["O", 0.0063, 0.2148, 0.9517], ["O", 0.8015, 0.7736, 0.6264], ["Zr", 0.6402, 0.0362, 0.9002], ["O", 0.4514, 0.284, 0.9541], ["Zr", 0.453, 0.5522, 0.8197], ["Zr", 0.9963, 0.212, 0.6324], ["La", 0.7536, 0.1172, 0.7118], ["O", 0.6139, 0.8274, 0.5783], ["O", 0.6302, 0.6233, 0.4744], ["O", 0.7453, 0.6931, 0.7309], ["O", 0.1968, 0.038, 0.9637], ["Zr", 0.8434, 0.2866, 0.911], ["O", 0.9817, 0.17, 0.6972], ["La", 0.456, 0.9487, 0.5647], ["O", 0.3825, 0.8717, 0.4727], ["O", 0.7935, 0.7935, 0.4948], ["O", 0.9828, 0.9375, 0.8548], ["O", 0.7254, 0.5738, 0.9534], ["La", 0.946, 0.3462, 0.7401], ["O", 0.0509, 0.4267, 0.8013], ["La", 0.3383, 0.7988, 0.7496], ["O", 0.9857, 0.226, 0.5654], ["Zr", 0.9808, 0.7515, 0.6284], ["O", 0.2121, 0.7153, 0.5017], ["O", 0.6637, 0.9734, 0.6648], ["O", 0.2336, 0.9324, 0.5604], ["O", 0.9541, 0.7989, 0.9526], ["O", 0.4034, 0.0825, 0.6313], ["O", 0.6947, 0.2114, 0.881], ["La", 0.7741, 0.7422, 0.9107], ["O", 0.2537, 0.1609, 0.7891], ["La", 0.1192, 0.0548, 0.7397], ["O", 0.3262, 0.4319, 0.7923], ["O", 0.8835, 0.3743, 0.4732], ["La", 0.662, 0.7931, 0.7915], ["O", 0.6124, 0.0959, 0.5706], ["O", 0.5175, 0.0573, 0.4955], ["O", 0.8992, 0.4023, 0.9771], ["La", 0.9545, 0.4295, 0.5579], ["O", 0.1664, 0.3862, 0.8991], ["Zr", 0.4809, 0.0055, 0.6846], ["O", 0.3644, 0.1663, 0.5511], ["O", 0.5615, 0.4348, 0.8553], ["La", 0.7719, 0.9877, 0.5983], ["La", 0.9563, 0.7655, 0.7323], ["O", 0.5426, 0.7053, 0.8472], ["O", 0.1684, 0.1483, 0.6198], ["La", 0.7454, 0.6832, 0.5547], ["Zr", 0.1995, 0.5703, 0.9084], ["O", 0.0376, 0.8787, 0.6745], ["O", 0.8167, 0.4871, 0.7781], ["O", 0.3404, 0.3355, 0.6708], ["O", 0.0704, 0.5026, 0.4964], ["O", 0.0012, 0.3842, 0.635], ["Zr", 0.9223, 0.5474, 0.8285], ["O", 0.3707, 0.878, 0.9819], ["O", 0.5467, 0.1564, 0.7113], ["O", 0.2926, 0.6594, 0.8051], ["O", 0.0573, 0.6036, 0.8711], ["O", 0.0413, 0.9411, 0.4997], ["Zr", 0.1871, 0.534, 0.7702], ["Zr", 0.6293, 0.2866, 0.8207], ["O", 0.2969, 0.4763, 0.9634], ["O", 0.5328, 0.8743, 0.7326], ["O", 0.4696, 0.4381, 0.4978], ["O", 0.1277, 0.6177, 0.9796], ["Zr", 0.537, 0.2187, 0.5355], ["La", 0.3939, 0.2811, 0.7436], ["O", 0.9903, 0.914, 0.5866], ["O", 0.6146, 0.1102, 0.9781], ["O", 0.158, 0.7381, 0.605]]}, "definitions": "The barrier for holes is the channel's valence edge less the insulator's, and that for electrons is the insulator's conduction edge less the channel's. By our own rule, the glass's valence edge passes over one filled level for every 20 anions, which in oxides usually puts it 0.2 to 0.7 eV under the highest, and with nitrogen can put it further. Its conduction edge passes over up to as many empty levels that are spread over fewer than ten atoms.", "run_times": ["r²SCAN and HSE06 on the channel's crystal in our DFT code (8 atoms): 227 s on 16 vCPUs (AMD EPYC).", "melt, quench and vibrations of the glass with PET-MAD, 6 runs (100 atoms): 2,197 to 2,716 s each on 4 vCPUs (AMD EPYC).", "r²SCAN relaxation of the glass in our DFT code, 6 runs (100 atoms): 167 to 1,066 s each on 16 vCPUs (AMD EPYC, Intel Xeon).", "levels of the glass in our DFT code, once with HSE06 and twice with dielectric-dependent PBE0, 6 runs (100 atoms): 274 to 711 s each on 16 vCPUs (AMD EPYC, Intel Xeon).", "melt and quench of the insulator on the channel with PET-MAD, 10 runs (212 atoms): 461 to 1,265 s each on 16 vCPUs (AMD EPYC, Intel Xeon).", "r²SCAN relaxation of the stack in our DFT code, 10 runs (212 atoms): 205 to 737 s each on 16 vCPUs (AMD EPYC, Intel Xeon)."]}